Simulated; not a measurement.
{"material": "amorphous Si₃N₄", "defect": "Ni in place of Si", "method": "These results are calculated by density functional theory, in the hybrid HSE06 unless a key names another functional. The film is modelled by 6 periodic cells, with no surface, which were chosen from 32 for a low energy, a wide gap and few dangling bonds. First learned NEP potentials quenched them from the melt at about 20 K/ps and a chosen density, with springs against gas molecules, and the learned PET-MAD-S 1.6 annealed those. r²SCAN then aged each by keeping whichever of over 100 local disturbances lowered it, and r²SCAN+rVV10 relaxed it to zero stress. Plain r²SCAN then relaxed its atoms once more. Each site is a random Si atom of a cell. The film only relaxes about the defect, and isn't melted or annealed with it, so an impurity that was there during growth may be bonded otherwise. Our plane-wave PAW DFT code relaxed each charge at fixed volume and spin, first in r²SCAN (500 eV) from distorted starts and from the neighbouring charges' structures, and then in HSE06 (450 eV) from the best of those, and at some sites also from the bond that two holes make in the cell with nothing added, at Γ. Spin–orbit coupling and zero-point motion are left out. Charged cells have Kumagai and Oba's correction, and vertical levels that of Gake et al., both in our own code, with the film's dielectric constants from perturbation theory in r²SCAN, at Γ in one to three of its cells. A carrier that is trapped away from the defect gets a point charge of its own, even in a neutral cell. Where such a neutral has one pair and no spin, the defect's point charge is shifted by the dipole of the ions' moves. With a distant carrier the correction is rough, and can be off by more than the error stated below.", "known_error": "In our tests, mostly on vacancies, H and main-group guests in oxides and nitrides, a site's thermodynamic level in HSE06 moved by 0.05 eV in VASP at the same structures (root mean square), by 0.2 in a cell four times as large, and by 0.2 with 60% more starts, which moved a mean of six sites by 0.1. Most hardly moved, and a few by 1 eV or more. Those starts moved HSE06's vertical levels by 0.4 eV, and formation energies in both HSE06 and r²SCAN by 0.2, apart from two sites in Si₃N₄. Where we compared them, HSE06's gaps of such cells lay from about 1.5 eV under measured ones (SiO₂ and AlN) to about 1 over (Nb₂O₅), so whether a level near an edge is in a real film's gap isn't settled.", "check_against_measurements": "We found no measured level of an identified defect in an amorphous nitride. In HSE06, eleven vertical levels in amorphous oxides were 0.9 eV from measured absorption, photoemission and detrapping energies (root mean square), which misses our bar of 0.6, though an absorption also has the attraction that these leave out. The error in a change was 1.2 eV, against 2.1 for predicting none. HSE06's thermodynamic levels in two silicate glasses failed against redox potentials in melts: under 80% of pairs were in order, and changes were worse than predicting none. A melt compensates each charge and these cells don't, and the errors follow the defect's charge, by about 1 eV for each unit.", "definitions": "A level is the Fermi level at which two relaxed charges are equal in energy, whatever barrier lies between them. A vertical level keeps the atoms of its first charge, and has no attraction between electron and hole. Each method's edges are its own highest filled and lowest empty levels of the same cell with nothing added. They can be tail states, and they and the film's own traps can lie on the miscoordinated atoms that a fast quench leaves. U is the level at which a charge gains an electron less that at which it loses one. It is given only at sites where every carrier is on or beside the defect, and the spin on the Ni changes in both steps with no bond between anions made or broken, so its mean needn't be the difference of the mean levels. A carrier counts as spread if under about half of it lies in a sphere of 15 atoms' volume. So small a cell can't hold a shallow, hydrogen-like state. A state with no unpaired electron is spin-restricted. Some vertical levels' final states were also tried with two unpaired electrons, of parallel or opposed spins, and the lowest that is on or beside the defect counts. Each method has its own state of each charge, which is the lowest that it found before any correction, except that one with a spread carrier has to be 0.7 eV lower to count, and one with a carrier trapped elsewhere 0.5 eV. Charges that weren't tried can be lower, as the film itself can trap further carriers. A bond is any contact within 0.45 Å of the covalent radii's sum that no third atom bridges at over 80°. But two cations, or two anions, that have two N or O neighbours in common count as bonded only if they share a filled orbital near the gap. Formation energies have the Fermi level at the method's own valence edge, and exchange atoms with fcc Ni and Si. They leave out what the glass itself gained, where undoing the defect shows a gain. If the Ni held all the change, its formal valence would be the charge plus 4. An atom's spin or share is that in its Voronoi cell. Where a state lists contacts between the film's cations, two that have an N or O neighbour in common appear only if they share a filled orbital near the gap. A real bond can be missing from that list.", "charges_tried": ["+1", "0", "−1", "−2", "−3"], "site": "3 of 6", "place_angstrom": [5.98, 10.22, 9.72], "bonds_of_the_Si_that_was_there_in_r2scan": "N at 1.71, N at 1.73, N at 1.74, N at 1.88 Å", "the_host_cells_atoms_by_number_of_bonds_in_r2scan": {"N": {"2": 2, "3": 58, "4": 4}, "Si": {"4": 46, "5": 2}}, "structure_before_relaxing_made_from_the_r2scan_host": {"lattice_angstrom": [[10.363, -0.041, -0.136], [-0.044, 10.863, -0.003], [-0.137, -0.004, 10.615]], "positions_angstrom": {"N1": [3.04, 2.51, 8.43], "N2": [-0.09, 9.05, 1.24], "N3": [1.96, 9.87, 6.26], "N4": [-0.07, 11.38, 4.75], "N5": [0.28, 3.41, 8.57], "N6": [6.81, 1.57, 6.49], "N7": [0.49, 6.35, 8.91], "N8": [5.92, 7.85, 3.99], "N9": [4.31, 0.57, 6.84], "N10": [3.05, 3.86, 4.14], "N11": [4.93, 1.54, 4.39], "N12": [10.06, 4.34, 0.41], "N13": [9.51, 6.53, 1.94], "N14": [2.11, 1.58, 4.83], "N15": [7.26, 5.48, 0.38], "N16": [8.99, 7.84, 4.51], "N17": [4.69, 0.67, 9.92], "N18": [4.78, 9.0, 10.05], "N19": [0.64, 0.8, 7.42], "N20": [9.69, 5.72, 6.24], "N21": [2.15, 7.24, 5.91], "N22": [6.83, 2.34, 9.8], "N23": [4.6, 6.34, 0.4], "N24": [0.63, 3.12, 2.92], "N25": [9.13, 1.8, 0.97], "N26": [2.05, 4.66, 6.71], "N27": [8.69, 7.51, 9.84], "N28": [7.23, 5.23, 6.66], "N29": [8.1, 3.93, 2.38], "N30": [4.66, 8.51, 6.81], "N31": [4.69, 3.41, 6.43], "N32": [3.4, 6.92, 8.5], "N33": [0.88, 5.75, 4.14], "N34": [4.54, 5.79, 5.53], "N35": [4.69, 3.61, 0.44], "N36": [1.81, 2.39, 0.62], "N37": [10.05, 8.76, 7.19], "N38": [7.55, 8.2, 1.79], "N39": [2.55, 10.18, 0.77], "N40": [6.65, 3.65, 4.76], "N41": [8.69, -0.62, 2.88], "N42": [6.31, 1.79, 1.8], "N43": [3.6, 1.41, 2.37], "N44": [8.1, 1.71, 3.92], "N45": [7.56, 7.81, 6.54], "N46": [8.73, 0.95, 8.56], "N47": [0.87, 8.62, 3.64], "N48": [9.04, 2.95, 6.47], "N49": [3.75, 7.38, 2.89], "N50": [0.96, 0.48, 2.42], "N51": [7.62, 5.99, 4.08], "N52": [3.59, 9.48, 4.52], "N53": [2.67, 10.45, 8.66], "N54": [5.63, 10.14, 2.57], "N55": [8.56, 5.0, 8.76], "N56": [6.17, 7.05, 8.76], "N57": [2.23, 7.42, 0.35], "N58": [7.39, 10.55, 0.2], "N59": [5.56, 5.2, 2.7], "N60": [2.22, 4.71, 9.71], "N61": [8.18, 10.38, 5.86], "N62": [0.71, 9.08, 9.41], "N63": [2.53, 4.99, 1.76], "N64": [6.62, 9.94, 8.14], "Si65": [9.86, 1.98, 7.73], "Si66": [3.51, 10.14, 10.1], "Si67": [7.54, 6.21, 9.46], "Si68": [3.42, 2.16, 3.93], "Si69": [7.61, 0.29, 7.33], "Si70": [-0.07, 7.1, 3.56], "Si71": [3.61, 1.02, 8.36], "Si72": [1.25, 0.56, 5.87], "Si73": [4.93, 6.43, 3.76], "Si74": [6.28, 8.32, 7.52], "Si75": [1.0, 5.84, 5.91], "Si76": [5.22, 0.94, 2.8], "Si77": [3.81, 9.92, 6.21], "Si78": [7.52, 7.58, 3.44], "Si79": [2.05, 8.69, 4.9], "Si80": [8.7, 0.21, 4.36], "Si81": [7.75, 2.52, 5.39], "Si82": [1.98, 3.71, 8.28], "Si83": [2.07, 6.41, 9.5], "Si84": [8.74, 4.54, 7.14], "Si85": [10.15, 4.77, 9.37], "Si86": [2.92, 3.82, 0.46], "Si87": [9.01, 7.86, 0.9], "Si88": [2.27, 0.89, 1.43], "Si89": [0.0, 9.91, 2.71], "Si90": [6.99, 4.6, 3.44], "Si91": [5.61, 5.08, 0.93], "Si92": [0.8, 1.6, 3.7], "Si93": [5.21, 1.77, 6.05], "Si94": [1.71, 4.5, 3.22], "Si95": [7.26, 9.9, 1.81], "Si96": [1.07, 9.98, 7.97], "Si97": [3.63, 7.11, 6.8], "Si98": [0.2, 2.86, 1.2], "Si99": [5.88, 4.57, 6.0], "Si100": [3.42, 4.32, 5.73], "Si101": [7.94, 2.22, 2.23], "Si102": [5.66, 2.2, 0.15], "Si103": [3.22, 6.58, 1.46], "Si104": [8.75, 5.05, 1.27], "Si105": [8.83, 8.81, 6.04], "Si106": [4.71, 7.31, 9.63], "Si107": [1.38, 8.93, 0.37], "Si108": [10.0, 7.84, 8.69], "Si109": [8.15, 6.4, 5.68], "Si110": [8.03, 1.26, 10.16], "Si111": [4.7, 8.87, 3.36], "Ni112": [5.98, 10.22, 9.72]}}, "gap_in_hse06_ev": 4.19, "gap_in_r2scan_ev": 3.3, "levels": [{"charges": "+1/0", "above_valence_edge_in_hse06_ev": null, "below_conduction_edge_in_hse06_ev": null, "notes_on_hse06": ["Here there is no value, as at charge +1 two holes may do better in the bond that they make in the cell with nothing added, which the search didn't settle."]}, {"charges": "0/−1", "above_valence_edge_in_hse06_ev": 0.83, "below_conduction_edge_in_hse06_ev": 3.36, "above_valence_edge_in_r2scan_ev": 0.31, "notes_on_hse06": ["Here a carrier lies mainly on the film's atoms beyond the defect's first neighbours at charge 0, in a trap that the film has anyway or that the defect made."]}, {"charges": "−1/−2", "above_valence_edge_in_hse06_ev": 1.67, "below_conduction_edge_in_hse06_ev": 2.52, "above_valence_edge_in_r2scan_ev": 1.46}, {"charges": "−2/−3", "above_valence_edge_in_hse06_ev": 3.82, "below_conduction_edge_in_hse06_ev": 0.36, "above_valence_edge_in_r2scan_ev": 3.16}], "vertical_levels": [{"from_charge": "−1", "to_charge": "0", "above_valence_edge_in_hse06_ev": -0.02, "below_conduction_edge_in_hse06_ev": 4.21, "notes_on_hse06": ["Here it lies within the valence band."]}, {"from_charge": "−1", "to_charge": "−2", "above_valence_edge_in_hse06_ev": 2.58, "below_conduction_edge_in_hse06_ev": 1.61}, {"from_charge": "−2", "to_charge": "−1", "above_valence_edge_in_hse06_ev": 0.88, "below_conduction_edge_in_hse06_ev": 3.31}, {"from_charge": "−2", "to_charge": "−3", "above_valence_edge_in_hse06_ev": 5.0, "below_conduction_edge_in_hse06_ev": -0.81, "notes_on_hse06": ["Here it lies within the conduction band."]}, {"from_charge": "−3", "to_charge": "−2", "above_valence_edge_in_hse06_ev": 3.0, "below_conduction_edge_in_hse06_ev": 1.19}], "u_by_charge_in_hse06_ev": {"−2": 2.15}, "states_in_hse06": [{"charge": "+1", "unpaired_electrons": 5, "carriers": "some trapped elsewhere in the film", "lowest_of_the_charges_tried_at_fermi_levels": "unknown, as one charge has no reliable energy", "bonds_of_the_added_Ni": "N at 1.84, N at 1.85, N at 1.86, N at 2.16 Å", "atoms_with_most_spin": [{"atom": "Ni112", "spin": 1.93}, {"atom": "N22", "spin": 0.81, "from_the_added_atom_angstrom": 3.2, "bonds": "Si at 1.71, Si at 1.74 Å"}, {"atom": "N1", "spin": 0.75, "from_the_added_atom_angstrom": 4.8, "bonds": "Si at 1.66, Si at 1.67 Å"}, {"atom": "N18", "spin": 0.29, "from_the_added_atom_angstrom": 1.9, "bonds": "Si at 1.67, Si at 1.71, Ni at 1.86 Å"}], "other_minima": [{"uncorrected_energy_over_this_in_hse06_ev": 0.0, "unpaired_electrons": 3}, {"uncorrected_energy_over_this_in_hse06_ev": 0.01, "unpaired_electrons": 1}, {"uncorrected_energy_over_this_in_hse06_ev": 0.42, "unpaired_electrons": 1}, {"uncorrected_energy_over_this_in_hse06_ev": 0.84, "unpaired_electrons": 3, "carriers": "on or beside the defect"}, {"uncorrected_energy_over_this_in_hse06_ev": 0.88, "unpaired_electrons": 1, "carriers": "on or beside the defect"}], "unpaired_electrons_tried_in_either_method": [1, 3, 5], "starts": {"HSE06": 13, "r²SCAN": 32}, "largest_force_ev_per_angstrom": 0.018, "relaxed_positions_of_atoms_that_moved_over_0.15_angstrom": {"N1": [2.94, 2.5, 8.16], "N17": [4.58, 0.83, 9.91], "N22": [6.91, 2.37, 9.98], "N58": [7.55, 10.54, 0.28], "Si110": [8.11, 1.15, 10.23]}}, {"charge": "0", "unpaired_electrons": 4, "carriers": "some trapped elsewhere in the film", "lowest_of_the_charges_tried_at_fermi_levels": "unknown, as one charge has no reliable energy", "formation_energy_in_r2scan_ev": 4.79, "correction_included_in_hse06_ev": 0.03, "bonds_of_the_added_Ni": "N at 1.84, N at 1.85, N at 1.86, N at 2.13 Å", "atoms_with_most_spin": [{"atom": "Ni112", "spin": 1.93}, {"atom": "N22", "spin": 0.81, "from_the_added_atom_angstrom": 3.2, "bonds": "Si at 1.71, Si at 1.73 Å"}, {"atom": "N18", "spin": 0.29, "from_the_added_atom_angstrom": 1.9, "bonds": "Si at 1.68, Si at 1.70, Ni at 1.86 Å"}, {"atom": "N64", "spin": 0.24, "from_the_added_atom_angstrom": 1.8, "bonds": "Si at 1.69, Si at 1.72, Ni at 1.84 Å"}], "other_minima": [{"uncorrected_energy_over_this_in_hse06_ev": 0.0, "unpaired_electrons": 2}], "unpaired_electrons_tried_in_either_method": [0, 2, 4], "starts": {"HSE06": 2, "r²SCAN": 28}, "largest_force_ev_per_angstrom": 0.014, "relaxed_positions_of_atoms_that_moved_over_0.15_angstrom": {"N17": [4.58, 0.8, 9.93], "N22": [6.89, 2.36, 9.99], "N58": [7.55, 10.54, 0.29], "Si110": [8.11, 1.15, 10.24]}}, {"charge": "−1", "unpaired_electrons": 1, "carriers": "on or beside the defect", "lowest_of_the_charges_tried_at_fermi_levels": "unknown, as one charge has no reliable energy", "formation_energy_in_r2scan_ev": 5.1, "correction_included_in_hse06_ev": 0.16, "bonds_of_the_added_Ni": "N at 1.96, N at 1.96, N at 2.01, N at 2.02, N at 2.04 Å", "atoms_with_most_spin": [{"atom": "Ni112", "spin": 1.1}, {"atom": "N22", "spin": -0.19, "from_the_added_atom_angstrom": 2.0, "bonds": "Si at 1.70, Si at 1.72, Ni at 2.02 Å"}], "other_minima": [{"uncorrected_energy_over_this_in_hse06_ev": 0.01, "unpaired_electrons": 3, "carriers": "some trapped elsewhere in the film"}, {"uncorrected_energy_over_this_in_hse06_ev": 0.08, "unpaired_electrons": 3}], "unpaired_electrons_tried_in_either_method": [1, 3], "starts": {"HSE06": 4, "r²SCAN": 19}, "largest_force_ev_per_angstrom": 0.043, "relaxed_positions_of_atoms_that_moved_over_0.15_angstrom": {"N1": [2.93, 2.53, 8.28], "N17": [4.28, 0.86, 10.08], "N22": [6.58, 1.69, 9.73], "N58": [7.61, 10.43, 0.28], "Si102": [5.48, 2.09, 0.21], "Si110": [8.1, 1.03, 10.2], "Ni112": [5.92, 10.62, 9.72]}}, {"charge": "−2", "unpaired_electrons": 2, "carriers": "on or beside the defect", "lowest_of_the_charges_tried_at_fermi_levels": "unknown, as one charge has no reliable energy", "formation_energy_in_r2scan_ev": 6.56, "correction_included_in_hse06_ev": 0.75, "bonds_of_the_added_Ni": "N at 1.92, N at 1.97, N at 2.04, N at 2.17 Å", "atoms_with_most_spin": [{"atom": "Ni112", "spin": 1.61}], "other_minima": [{"uncorrected_energy_over_this_in_hse06_ev": 0.08, "unpaired_electrons": 2}], "unpaired_electrons_tried_in_either_method": [0, 2], "starts": {"HSE06": 2, "r²SCAN": 23}, "largest_force_ev_per_angstrom": 0.018, "relaxed_positions_of_atoms_that_moved_over_0.15_angstrom": {"N1": [2.91, 2.52, 8.23], "N17": [4.29, 0.89, 10.08], "N22": [6.69, 2.04, 9.76], "N58": [7.62, 10.51, 0.3], "N64": [6.76, 9.87, 8.02], "Ni112": [5.97, 10.49, 9.66]}}, {"charge": "−3", "unpaired_electrons": 1, "carriers": "on or beside the defect", "lowest_of_the_charges_tried_at_fermi_levels": "unknown, as one charge has no reliable energy", "formation_energy_in_r2scan_ev": 9.72, "correction_included_in_hse06_ev": 1.74, "bonds_of_the_added_Ni": "N at 1.90, N at 1.92, N at 1.96 Å", "atoms_with_most_spin": [{"atom": "Ni112", "spin": 0.89}], "other_minima": [{"uncorrected_energy_over_this_in_hse06_ev": -0.05, "unpaired_electrons": 3, "carriers": "some trapped elsewhere in the film"}], "unpaired_electrons_tried_in_either_method": [1, 3], "starts": {"HSE06": 2, "r²SCAN": 18}, "largest_force_ev_per_angstrom": 0.013, "relaxed_positions_of_atoms_that_moved_over_0.15_angstrom": {"N1": [2.86, 2.5, 8.12], "N17": [4.27, 0.97, 10.04], "N18": [4.52, 8.86, 10.12], "N58": [7.7, 10.56, 0.32], "N64": [6.75, 9.85, 8.02], "Ni112": [6.16, 9.77, 9.89]}}]}